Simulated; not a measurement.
{"formula": "Ba2AsTe4", "space_group": "P2_1/m", "property": "electric field gradients and quadrupole couplings", "method": {"name": "r²SCAN+rVV10", "program": "dft", "known_error": "In our tests on 74 crystals, 83 quadrupole couplings of various elements lay typically 10% from the measured ones, and within 25% four times in five, though small ones can be far off."}, "notes": ["The gradients are for atoms at rest. Vzz is the tensor's principal value of largest size. A coupling is the size of eQVzz/h, for the isotope's tabulated quadrupole moment Q (Stone, IAEA, INDC(NDS)-0833, 2021). A site's number counts its element's sites in the structure's order.", "Spin–orbit coupling is left out, which can move the gradients at and beside Te. In our tests it moved some heavy elements' by next to nothing, and Bi's in Bi₂Se₃ by over half."], "caution": "Some of these results are doubtful; see the notes after them.", "values": {"sites": {"Ba1": {"Vzz_1e21_V_per_m2": -1.59, "asymmetry": 0.24, "isotope": "137Ba", "quadrupole_coupling_size_MHz": 9.06, "highest_NQR_line_MHz": 4.57}, "Ba2": {"Vzz_1e21_V_per_m2": 1.24, "asymmetry": 0.89, "isotope": "137Ba", "quadrupole_coupling_size_MHz": 7.1, "highest_NQR_line_MHz": 3.99}, "As": {"Vzz_1e21_V_per_m2": 10.7, "asymmetry": 0.75, "Vzz_axis": "along c", "isotope": "75As", "quadrupole_coupling_size_MHz": 80.4, "highest_NQR_line_MHz": 43.8}, "Te1": {"Vzz_1e21_V_per_m2": 56.9, "asymmetry": 0.07}, "Te2": {"Vzz_1e21_V_per_m2": 66.0, "asymmetry": 0.16}, "Te3": {"Vzz_1e21_V_per_m2": 71.5, "asymmetry": 0.05}}}, "structure": {"cell": {"a": 7.728, "b": 7.536, "c": 9.001, "beta": 105.63}, "sites": [["Ba", "2e", 0.2221, 0.25, 0.0434], ["Ba", "2e", 0.2886, 0.25, 0.5802], ["As", "2e", 0.7489, 0.25, 0.6819], ["Te", "2e", 0.6127, 0.25, 0.3495], ["Te", "2e", 0.6386, 0.25, 0.9565], ["Te", "4f", -0.0173, 0.5037, 0.7264]], "relaxed_in": "r²SCAN+rVV10", "starting_structure": "a calculated one from the Alexandria database"}, "ground_state": {"method": "r²SCAN+rVV10", "program": "dft", "energy_above_hull_meV_per_atom": 96, "magnetic_order": "none"}, "notes_on_the_results": {"notes": ["By Löwdin's projections, As's p orbital along the axis of Vzz holds 1.00 electrons, and the two across it 1.07 each on average. These counts move charge from anions to cations, so they compare only between sites with like neighbours, and to about 0.03 electron. In our tests an imbalance of under 0.2 electron followed the gradient poorly.", "At Ba1, Ba2, Te1, Te2 and Te3, a coarser mesh of k-points may change the gradient by up to a quarter, or by 0.04 × 10²¹ V/m² where it is small.", "Where the asymmetry is near 1, Vzz's sign and axis say little."]}, "run_times": {"this_property": ["r²SCAN+rVV10 single point with electric field gradients, 2 runs (14 atoms): 33 s (200 k-points) and 84 s (392 k-points) on 16 vCPUs (Intel Xeon).", "r²SCAN+rVV10 single point (14 atoms, 200 k-points): 19 s on 16 vCPUs (AMD EPYC).", "Together these used 36 vCPU-minutes."]}}